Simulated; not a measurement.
{"series": "Sharp joins with Al(111)", "what_changes": "the other conductor, and with it the match of the lattices", "about": "These values are gathered from the members' own records, and the series may have further members that aren't given here. A pair of members is compared in the methods that have both. The methods disagree on it if two put it in opposite orders, each by more than any stated margin, and it's otherwise too close to tell if one is within that margin. Signs are counted likewise. A percentage is null where the mean size is within the margin. Agreement between methods doesn't show that they're right.", "quantities": [{"quantity": "the specific resistance at 300 K, in fΩ m²"}, {"quantity": "the work of adhesion (the least, where several interfaces were parted), in J/m²", "methods_and_checks": ["Plane-wave DFT, at 0 K, with the other methods as single points. Works of adhesion missed our lab check, on 12 similar pairs, nearly all with Cu. Clean cells at 0 K differed from the measurements, most of which were made hot, by 99% of their size on average (10 too high)."], "members": [{"member": "Cu(111)", "note": "9:7 cells of Cu:Al, with their closest rows 19° apart and strains of up to 0.7%.", "r²SCAN": 2.55, "PBEsol": 2.68, "RPBE": 1.96}, {"member": "Al-terminated CuAl2(110)", "note": "3:1 cells of Al:CuAl2, with their closest rows 0° apart and strains of up to 1.0%.", "r²SCAN": 1.78, "PBEsol": 1.96, "RPBE": 1.41}, {"member": "Al3Sc(111)", "note": "4:1 cells of Al:Al3Sc, with their closest rows 0° apart and strains of up to 1.2%.", "r²SCAN": 2.08, "PBEsol": 2.18, "RPBE": 1.7}, {"member": "C54 TiSi2(001)", "note": "3:1 cells of Al:TiSi2, with their closest rows 0° apart and strains of up to 1.5%.", "r²SCAN": 2.38, "PBEsol": 2.59, "RPBE": 2.0}, {"member": "Co(0001)"}, {"member": "CoAl(110)"}, {"member": "CoSi(001)", "note": "15:5 cells of Al:CoSi, with their closest rows 3° apart and strains of up to 3.0%.", "r²SCAN": 2.1, "PBEsol": 2.53, "RPBE": 1.89}, {"member": "Ir(111)", "note": "4:4 cells of Ir:Al, with their closest rows 0° apart and strains of up to 1.9%.", "r²SCAN": 5.15, "PBEsol": 5.2, "RPBE": 4.35}, {"member": "IrAl(110)", "note": "13:7 cells of Al:IrAl, with their closest rows 0° apart and strains of up to 1.1%.", "r²SCAN": 2.87, "PBEsol": 2.97, "RPBE": 2.36}, {"member": "Mo(110)", "note": "13:13 cells of Mo:Al, with their closest rows 12° apart and strains of up to 1.7%.", "r²SCAN": 3.89, "PBEsol": 4.0, "RPBE": 3.32}, {"member": "MoSi2(110)", "note": "7:3 cells of Al:MoSi2, with their closest rows 19° apart and strains of up to 2.5%.", "r²SCAN": 2.29, "PBEsol": 2.55, "RPBE": 1.99}, {"member": "N-terminated TiN(111)", "note": "4:4 cells of TiN:Al, with their closest rows of metal atoms 0° apart and strains of up to 3.0%.", "r²SCAN": 4.69, "PBEsol": 5.14, "RPBE": 3.71}, {"member": "N-terminated rock-salt TaN(111)", "note": "13:16 cells of TaN:Al, with their closest rows of metal atoms 14° apart and strains of up to 0.4%. At the TaN's face with the upper Al, the outer N atoms have slipped sideways, to lie nearly over the next N plane's, as in WC-type TaN. Its work is counted to the lower of two forms of the bare TaN, rebuilt or as cut, and so needn't be that of a quick cleavage. No cut within the TaN was tried, and one may be weaker.", "r²SCAN": 1.56, "PBEsol": 1.76, "RPBE": 1.0}, {"member": "NiAl(110)", "note": "10:6 cells of Al:NiAl, with their closest rows 19° apart and strains of up to 0.7%.", "r²SCAN": 2.24, "PBEsol": 2.34, "RPBE": 1.81}, {"member": "NiSi(010)", "note": "4:1 cells of Al:NiSi, with their closest rows 14° apart and strains of up to 2.2%.", "r²SCAN": 2.56, "PBEsol": 2.75, "RPBE": 2.1}, {"member": "Rh(111)", "note": "4:4 cells of Rh:Al, with their closest rows 0° apart and strains of up to 2.6%.", "r²SCAN": 5.13, "PBEsol": 5.27, "RPBE": 4.36}, {"member": "RhAl(110)", "note": "13:7 cells of Al:RhAl, with their closest rows 0° apart and strains of up to 1.3%.", "r²SCAN": 2.75, "PBEsol": 2.86, "RPBE": 2.25}, {"member": "Ru(0001)", "note": "4:4 cells of Ru:Al, with their closest rows 0° apart and strains of up to 2.2%.", "r²SCAN": 4.86, "PBEsol": 5.0, "RPBE": 4.13}, {"member": "RuAl(110)", "note": "13:7 cells of Al:RuAl, with their closest rows 0° apart and strains of up to 1.2%.", "r²SCAN": 3.84, "PBEsol": 3.88, "RPBE": 3.2}, {"member": "Si-terminated CoSi2(111)", "note": "7:4 cells of Al:CoSi2, with their closest rows 19° apart and strains of up to 0.3%.", "r²SCAN": 1.94, "PBEsol": 1.99, "RPBE": 1.5}, {"member": "Si-terminated NiSi2(111)", "note": "13:7 cells of Al:NiSi2, with their closest rows 5° apart and strains of up to 0.5%.", "r²SCAN": 1.49, "PBEsol": 1.67, "RPBE": 1.22}, {"member": "Ta(110)", "note": "5:6 cells of Ta:Al, with their closest rows 19° apart and strains of up to 2.3%.", "r²SCAN": 3.49, "PBEsol": 3.55, "RPBE": 2.98}, {"member": "Ta-terminated rock-salt TaN(111)", "note": "13:16 cells of TaN:Al, with their closest rows of metal atoms 14° apart and strains of up to 0.4%. These values are for the TaN's ideal Ta face. The lowest form that we found with N moved out from beneath such a face (5 N, where each plane has 13 sites) is 0.40 J/m² lower in r²SCAN (11% of that interface's work). Parting that form where it has such N takes 2.52 J/m² in r²SCAN, counted to bare TaN that keeps the moved N, and not to the ideal bare face, which mostly lies higher.", "r²SCAN": 3.58, "PBEsol": 3.61, "RPBE": 3.02}, {"member": "Ti(0001)", "note": "4:4 cells of Ti:Al, with their closest rows 0° apart and strains of up to 2.0%.", "r²SCAN": 3.66, "PBEsol": 3.82, "RPBE": 3.19}, {"member": "Ti-terminated TiN(111)", "note": "4:4 cells of TiN:Al, with their closest rows of metal atoms 0° apart and strains of up to 3.0%.", "r²SCAN": 4.17, "PBEsol": 4.29, "RPBE": 3.65}, {"member": "TiN(001)", "note": "10:12 cells of TiN:Al, with their closest rows of metal atoms 0° apart and strains of up to 3.0%.", "r²SCAN": 0.96, "PBEsol": 1.21, "RPBE": 0.59}, {"member": "W(110)", "note": "14:15 cells of W:Al, with their closest rows 11° apart and strains of up to 1.6%.", "r²SCAN": 4.05, "PBEsol": 4.15, "RPBE": 3.48}, {"member": "WSi2(110)", "note": "7:3 cells of Al:WSi2, with their closest rows 19° apart and strains of up to 2.6%.", "r²SCAN": 2.42, "PBEsol": 2.66, "RPBE": 2.1}]}]}